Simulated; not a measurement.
{"formula": "ZrCo2Ni4", "space_group": "I4/mmm", "property": "optical response and colour of a metal", "method": {"name": "r²SCAN", "program": "dft", "known_error": "In our tests on 21 metals, its reflectance near 633 nm missed the measured one by 4 percentage points in the median, but by 19 to 28 in copper, TiN and AuAl₂, and in an earlier test by 38 in VN."}, "notes": ["The spectrum is that of independent particles, without local fields or spin–orbit coupling. The free electrons' damping isn't calculated, but taken as 0.1 eV. The transitions between bands are smeared by 0.1 eV, and their lifetimes, which would smooth peaks and dips, are left out.", "A reflectance is a flat surface's at normal incidence, and the colour is that of its mirror reflection in daylight. They and ε are means over polarisations. The film is free-standing and has that mean ε, and the sunlight is AM1.5G. The sphere is far smaller than the wavelength, and a value for a range is a mean over photon energy.", "These are the figures of the magnetic order that is given, and can change much with that order. The plasma energy and colour can be far off if the moments are false.", "The lowest plasmon is taken as the first energy at which ε₁ rises through zero with an ε₂ under 2, or under 5 if that zero is sharp. The strongest peak of energy loss can lie far higher. Over 8 eV ε₁ often grazes zero, so the plasmon can be many eV wide, and another zero could have counted. Its energy hasn't been tested against measurement.", "The remaining notes are on the crystal's structure and ground state.", "r²SCAN puts the magnetic metals Cr, Fe and Co too low in energy beside many of their compounds, so one that has been made can seem unstable, most of all where that element is among its competing phases.", "r²SCAN can give a metal moments that are too large, or that the real one lacks, and can choose the wrong order."], "values": {"unscreened_plasma_energy_of_free_electrons_eV": 3.9, "least_unscreened_plasma_energy_over_polarisations_eV": 3.82, "polarisation_of_plasmon_and_onset": "none, as they are those of the mean ε", "lowest_plasmon_eV": 13.7, "interband_onset_eV": null, "reflectance_percent": {"450 nm": 62, "550 nm": 62, "633 nm": 62, "650 nm": 62}, "permittivity_at_633_nm": {"ε1": -4.7, "ε2": 27}, "interband_ε2": {"0.5 eV": 104, "0.75 eV": 78, "1 eV": 56, "1.25 eV": 45, "1.5 eV": 34, "2 eV": 27, "3 eV": 17, "5 eV": 7.1}, "plasmonic_quality_−ε1/ε2_at_633_nm": 0.17, "colour_CIELAB": {"L*": 83, "a*": 0, "b*": 0, "C*": 0}, "sunlight_absorbed_by_an_opaque_piece_percent": 34, "daylight_through_a_10_nm_film_percent": 16, "width_of_hyperbolic_range_eV": 0.0, "absorption_of_a_small_sphere_in_water_um2_per_um3": {"400 to 700 nm": 11, "700 to 1350 nm": 3.7}, "mean_interband_ε2_from_800_to_2500_nm": 61}, "structure": {"cell": {"a": 6.054, "c": 4.627}, "sites": [["Zr", "2a", 0, 0, 0], ["Co", "4d", 0, 0.5, 0.25], ["Ni", "8h", 0.3046, 0.3046, 0]], "relaxed_in": "r²SCAN", "starting_structure": "a calculated one from the Alexandria database"}, "ground_state": {"method": "r²SCAN", "program": "dft", "energy_above_hull_meV_per_atom": 79, "magnetic_order": "ferromagnetic"}, "notes_on_the_results": {"notes": ["The free electrons' plasma energy is 3.90 eV (3.8 across c and 4.0 along c). The mean ε₁ first rises through zero at 9.93 eV, but with an ε₂ of 2.3 that is too damped to count as a plasmon. With such a loss a zero counts only if its width is under a fifth of its energy, and this one's width is 9.28 eV. The lowest zero that is sharp, or has little loss, is the plasmon at 13.70 eV.", "The mean ε₂ of the transitions between bands is already over 1 at 0.3 eV, the lowest energy that is looked at, so no onset is given. A clear window, in which it stays under 1 just above the plasmon, is looked for only where the plasmon lies under 5 eV.", "At 633 nm, by axis, ε is −8.1 + 27i across c and 2.2 + 27i along c. Depending on the polarisation, it reflects 64% across c and 57% along c, a contrast of 7 points.", "The absorption of a small sphere of it in water has no strong, clear peak between 0.5 and 5 eV, but rises to 75 μm² per μm³ by 5 eV. The sphere's plasmon needs ε₁ near −3.5 and a small ε₂.", "From 1.79 eV to 2.05 eV, ε₁ is negative for one polarisation and positive for another, and that is the widest of several such stretches. But to count as hyperbolic it has to be larger in size than ε₂ in both, and no such range is 0.05 eV wide. Within that stretch it comes nearest at 1.92 eV, where ε is −8.7 + 28i across c and 2.4 + 26i along c."]}, "run_times": {"this_property": ["r²SCAN single point with independent-particle optics (7 atoms, 11×11×11 k-mesh, 126 bands, k·p interpolation between the k-points, spin-polarised): 4.7 min on 4 vCPUs (Intel Xeon)."]}}